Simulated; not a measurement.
{"formula": "PuPtHg", "space_group": "Cmcm", "property": "orbital make-up of the electronic states", "method": {"name": "r²SCAN, with Löwdin's projections of the states", "program": "our DFT code", "known_error": "In our tests on 61 crystals, our DFT code and VASP agreed within 0.05 eV on a centre and 1 point on a share nine times in ten, but another choice of orbitals often changes a share by 10 to 60% of itself, and typically moves a centre by 0.1 eV, or by 0.3 for an early metal's d and 0.7 for a metal's p."}, "notes": ["Our DFT code projects the states on free atoms' orbitals, made orthogonal by Löwdin's method, and our own script averages over energy, so counts and shares are approximate.", "A shell's centre is the mean energy of the middle 80% of its filled states, over all its element's atoms, and its marks are the means around their 10% and 90% points. Its count includes its share of the bonds, so a formally empty shell has one too.", "Energies are from the Fermi level, and states are counted down to −12 eV, or −17 for Pu 6d and Hg 5d. A shell may have gaps between its marks, so its centre is a mean and needn't be a level. Weight in a distant band can pull a mark far out, and the centre too.", "In reality the 5f states of Pu are much changed by spin–orbit coupling and by correlation, which are left out, so their figures are only a rough guide.", "Densities of states are of both spins, and are converged to about 5%, except beside narrow peaks and in dips. Those at the Fermi level are averaged over about 0.1 eV, so beside a steep edge they take in its tail.", "The rest of the states lies in shells that aren't named, such as most elements' outer s, or in no orbital, as between the atoms. Most metals' empty p shells aren't projected on, so their neighbours' counts and shares take in part of that weight.", "The d shell of Pu is wide enough to take in part of the neighbours' states, so its weight in the filled states and at the Fermi level can be too high.", "These states are calculated without spin–orbit coupling, which would split Hg 5d and Pt 5d.", "The remaining notes are on the crystal's structure and ground state.", "A partly filled 5f shell has several states in r²SCAN, and a calculation can end in one that is up to 0.1 eV per atom above the lowest, with another gap and another ranking of the magnetic orders. In our tests, r²SCAN's volumes for metals with moments on plutonium ran from 6% too small to 10% too large.", "The ground state's moments on plutonium are the spins alone, without the orbital moments that spin–orbit coupling brings. The real moments on plutonium, and their order, may be quite different, and in many such metals they vanish.", "DFT can miss strong correlation in the 5f bands of plutonium, so the real states at the Fermi level may be quite different.", "r²SCAN can give a metal moments that are too large, or that the real one lacks, and can choose the wrong order."], "structure": {"cell": {"a": 3.824, "b": 17.569, "c": 4.121}, "sites": [["Pu", "4c", 0, 0.0994, 0.25], ["Pt", "4c", 0, 0.4465, 0.25], ["Hg", "4c", 0, 0.288, 0.25]], "relaxed_in": "r²SCAN", "starting_structure": "a calculated one from the Alexandria database"}, "values": {"filled_shells": {"Pu 6d": {"electrons_per_atom": 2.5, "centre_eV": -3.17, "lower_mark_eV": -6.3, "upper_mark_eV": -0.5}, "Pu 5f": {"electrons_per_atom": 5.4, "centre_eV": -0.94, "lower_mark_eV": -2.1, "upper_mark_eV": -0.3}, "Pt 5d": {"electrons_per_atom": 8.9, "centre_eV": -3.5, "lower_mark_eV": -4.8, "upper_mark_eV": -2.0}, "Hg 5d": {"electrons_per_atom": 9.9, "centre_eV": -7.64, "lower_mark_eV": -8.2, "upper_mark_eV": -6.8}}, "states_at_the_fermi_level_per_eV_per_atom": 0.64, "mean_states_per_eV_per_atom_in_ranges_from_the_fermi_level": {"−1.5 to 0 eV": 1.44, "−0.3 to 0 eV": 0.89, "0 to 0.3 eV": 0.61, "0 to 1.5 eV": 0.84}, "shares_at_the_fermi_level_percent": {"Pu 5f": 50, "Pu 6d": 25, "Pt 5d": 5, "Hg 5d": 1, "the rest": 20}, "states_at_the_fermi_level_per_eV_per_atom_of_its_element": {"Pu 6d": 0.48, "Pu 5f": 0.96, "Pt 5d": 0.088, "Hg 5d": 0.011}}, "ground_state": {"method": "r²SCAN", "program": "our DFT code", "energy_above_hull_meV_per_atom": 0, "magnetic_order": "antiferromagnetic"}, "notes_on_the_results": {"notes": ["Within 1.5 eV of the Fermi level the density of states, per eV and atom and averaged over about 0.1 eV, is highest (1.99) at −1.25 eV. It stays above half of that from −1.53 to −0.83 eV, which reaches beyond those 1.5 eV. Within 1.5 eV of the Fermi level it is lowest (0.57) at +1.25 eV."]}, "run_times": {"this_property": ["Our DFT code, r²SCAN single point with density of states (12 atoms, 196 k-points, 1,152-point k-mesh for the density of states, spin-polarised): 3.4 min on 16 vCPUs (AMD EPYC)."]}}